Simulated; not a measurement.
{"formula": "C22H19CuN3O5S", "space_group": "P1", "property": "Bader charges", "method": {"name": "r²SCAN+rVV10, with Bader's analysis of the density", "program": "our DFT code", "known_error": "In our tests on over 100 crystals, our DFT code's and VASP's mean charges of an element differed by 0.01 e in the median, and by about 0.3 e at most, in perchlorates, where our DFT code's match a calculation with all the electrons."}, "notes": ["Sites are numbered by element in the order of the structure's list, and are given only where an element's atoms differ by 0.05 e or more.", "A Bader charge is not an oxidation state: in a salt it's usually smaller, and in an alloy it also counts how the atoms share the space.", "Our own script averages the atoms' charges, and gives any maximum of the density on a bond between two like atoms of a non-metal or metalloid to those atoms.", "The remaining notes are on the crystal's structure and ground state.", "r²SCAN binds monovalent Cu in oxides too weakly against divalent Cu and the metal, by about 0.1 eV for each Cu atom in our test against measurement. So it makes Cu₂O unstable against CuO and Cu, though the real one is stable.", "Without a U, the gap in r²SCAN+rVV10 of a compound with moments on an open d shell can be several times too narrow.", "r²SCAN+rVV10 can choose the wrong magnetic order, or give one to a crystal that really has none."], "caution": "The crystal's structure or ground state is in some doubt; see the notes after the results.", "values": {"mean_charges_e": {"N": -1.38, "H": 0.11, "Cu": 1.13, "C": 0.19, "O": -1.29, "S": 3.21}, "charges_of_unlike_sites_e": {"N1": -1.47, "N2": -1.33, "N3": -1.33, "H1": 0.02, "H2": 0.07, "H3": 0.64, "H4": 0.08, "H5": 0.15, "H6": 0.04, "H7": 0.12, "H8": 0.09, "H9": 0.1, "H10": 0.13, "H11": 0.11, "H12": 0.1, "H13": 0.05, "H14": 0.05, "H15": 0.01, "H16": 0.07, "H17": 0.11, "H18": 0.04, "H19": 0.08, "C1": 0.51, "C2": -0.03, "C3": -0.04, "C4": 0.52, "C5": 0.0, "C6": -0.22, "C7": 0.59, "C8": -0.05, "C9": -0.03, "C10": 0.0, "C11": -0.03, "C12": 0.0, "C13": -0.02, "C14": 0.55, "C15": -0.05, "C16": -0.01, "C17": 1.71, "C18": -0.04, "C19": 0.01, "C20": 0.5, "C21": -0.02, "C22": 0.34, "O1": -1.2, "O2": -1.27, "O3": -1.21, "O4": -1.4, "O5": -1.4}, "mean_basin_volumes_Å3": {"N": 12.9, "H": 6.1, "Cu": 11.5, "C": 10.0, "O": 17.1, "S": 5.3}}, "structure": {"cell": {"a": 6.164, "b": 8.993, "c": 10.163, "alpha": 107.78, "beta": 105.27, "gamma": 103.92}, "sites": [["N", "1a", 0.0017, 0.0026, -0.0023], ["N", "1a", 0.088, 0.7693, 0.7492], ["N", "1a", 0.7427, 0.8075, 0.5596], ["H", "1a", 0.0937, 0.386, -0.0068], ["H", "1a", 0.206, 0.4291, 0.3565], ["H", "1a", 0.309, 0.1833, 0.871], ["H", "1a", 0.2737, 0.1873, 0.6468], ["H", "1a", 0.2924, 0.8214, 0.964], ["H", "1a", 0.3153, 0.3128, 0.0773], ["H", "1a", 0.3512, 0.7759, 0.2439], ["H", "1a", 0.4505, 0.4954, 0.6233], ["H", "1a", 0.4488, 0.0958, 0.1855], ["H", "1a", 0.4797, 0.9086, 0.5208], ["H", "1a", 0.5309, 0.6444, 0.8916], ["H", "1a", 0.5659, 0.5994, 0.1344], ["H", "1a", 0.6814, 0.3591, 0.7937], ["H", "1a", 0.7734, 0.2661, 0.4289], ["H", "1a", 0.8337, 0.4675, 0.707], ["H", "1a", 0.8852, 0.288, 0.7204], ["H", "1a", 0.8786, 0.4643, 0.1774], ["H", "1a", 0.965, 0.2201, 0.1382], ["H", "1a", 0.9463, 0.017, 0.4018], ["Cu", "1a", 0.8753, 0.901, 0.7807], ["C", "1a", 0.0424, 0.6883, 0.6032], ["C", "1a", 0.1063, 0.5066, 0.3946], ["C", "1a", 0.1288, 0.0702, 0.4092], ["C", "1a", 0.1393, 0.2748, 0.9915], ["C", "1a", 0.1682, 0.5871, 0.5509], ["C", "1a", 0.1782, 0.0449, 0.2797], ["C", "1a", 0.2592, 0.7534, 0.8486], ["C", "1a", 0.3132, 0.1662, 0.5461], ["C", "1a", 0.3484, 0.5717, 0.6586], ["C", "1a", 0.392, 0.6532, 0.8065], ["C", "1a", 0.4105, 0.1157, 0.2864], ["C", "1a", 0.4958, 0.7543, 0.3139], ["C", "1a", 0.5475, 0.2382, 0.5555], ["C", "1a", 0.5662, 0.8293, 0.4686], ["C", "1a", 0.5926, 0.2113, 0.4238], ["C", "1a", 0.6126, 0.6553, 0.2533], ["C", "1a", 0.7036, 0.1251, 0.9187], ["C", "1a", 0.7465, 0.3438, 0.7023], ["C", "1a", 0.7981, 0.6285, 0.3473], ["C", "1a", 0.8563, 0.7087, 0.501], ["C", "1a", 0.9284, 0.5264, 0.2963], ["C", "1a", 0.9536, 0.1591, 0.0244], ["O", "1a", 0.1447, 0.1888, 0.8502], ["O", "1a", 0.5909, 0.2177, 0.9552], ["O", "1a", 0.6308, 1.0034, 0.793], ["O", "1a", 0.7224, 0.9207, 0.1294], ["O", "1a", 0.9672, 0.7531, 0.0569], ["S", "1a", 0.9436, 0.9163, 0.1053]], "relaxed_in": "r²SCAN+rVV10", "starting_structure": "a measured one from the Crystallography Open Database"}, "ground_state": {"method": "r²SCAN+rVV10", "program": "our DFT code", "energy_above_hull_meV_per_atom": 224, "magnetic_order": "ferromagnetic", "kind_of_order_is_decided_in_this_method": false}, "notes_on_the_results": {"notes": ["The remaining notes are on the crystal's structure and ground state.", "Its volume ends 6% smaller than in the measured structure from which it began. The calculation leaves out thermal and zero-point expansion.", "The magnetic order is undecided, since the lowest states are too close to rank with confidence."]}, "run_times": {"this_property": ["Our DFT code, r²SCAN+rVV10 single point with Bader charges (51 atoms, 96 k-points, spin-polarised): 2.9 min on 16 vCPUs (AMD EPYC)."]}}